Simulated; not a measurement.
{"material": "amorphous B₀.₆Al₀.₄O₀.₉₁N₀.₃₉ on 4H-SiC", "family": "amorphous insulators on GaN and silicon carbide", "design": {"channel": "4H-SiC", "host": "B", "guest": "Al", "share": 0.4, "nitrogen": 0.3}, "what": "one periodic stack of amorphous B₀.₆Al₀.₄O₀.₉₁N₀.₃₉ and 4H-SiC(0001), with two interfaces", "formula": "Al22B33C120H24N25O57Si120", "method": "Quenched from the melt with the learned potential PET-MAD, and partly relaxed in r²SCAN with the channel's inner planes held. The barriers use this stack's line-up, HSE06 edges for the channel, and dielectric-dependent PBE0 edges for the vibrating glass. The channel is two mirrored halves, whose backs are capped with hydrogen and face each other across a gap.", "check_against_measurements": {"summary": "Barriers for holes were compared with 18 photoemission values from three groups, mostly of simple oxides on GaN. A change of insulator within one group's values was 0.63 eV off, against 1.03 eV for predicting no change, but among the metal oxides alone it was hardly better than predicting no change. Barriers for electrons failed the same check (1.6 eV off, no better than no change), and oxynitrides, the interface's own dipole and the other properties are unchecked.", "properties": {"barrier for holes": {"bar": "missed, with an error in a change of 0.63 eV, where 0.5 was allowed and predicting no change gives 1.03", "least_change_taken_as_resolved": "0.65 eV"}}, "failed": {"barrier for electrons": "an error in a change of 1.63 eV, against a bar of 0.50 and 1.60 for predicting no change"}}, "known_limit": "Against 12 measured cases on GaN and SiC, ten of this method's conduction edges were within about 0.8 eV, as often high as low. MgO's was about 3 eV too low, and that of an oxide of Al and Ti 1.5 eV too high. So a change in the barrier for electrons between insulators was no better than predicting none.", "caveats": ["By our own rule, a cell is partly crystallised if its cations' strongest Bragg peak is over half a perfect crystal's. Glassy ones have 0.15 to 0.4 of it, and some lie between.", "The hybrid's gaps of these glasses can miss those of real films by about 2 eV either way. Silica's is 9.9 eV against a measured 8.9 (Afanas'ev and Stesmans, 2000), and MgO's barriers on GaN are 2.3 eV for holes and 0.1 for electrons, against a measured 1.2 and 2.8 (Supardan and colleagues, 2019)."], "quench_ps": 13.8, "partly_crystallised": false, "strongest_bragg_peak_of_the_cations": 0.171, "barriers_ev": {"electrons": 2.7, "holes": 0.713}, "r2scan_gap_at_one_k_point_ev": 0.556, "largest_force_left_ev_angstrom": 0.047, "structure_from_learned_potential": {"lattice_angstrom": [[9.228, 5.328, 0.0], [-9.228, 5.328, 0.0], [0.0, 0.0, 45.629]], "sites_fractional": [["Si", 0.0003, 0.5031, 0.599], ["Si", 0.1653, 0.8347, 0.6], ["Si", 0.9973, 0.9991, 0.5995], ["Si", 0.1667, 0.3315, 0.6012], ["Si", 0.3311, 0.6726, 0.6002], ["Si", 0.3261, 0.1631, 0.6002], ["Si", 0.5033, 0.5026, 0.6018], ["Si", 0.6596, 0.8291, 0.6017], ["Si", 0.4986, 0.0043, 0.5996], ["Si", 0.6629, 0.3345, 0.5963], ["Si", 0.8314, 0.6621, 0.6], ["Si", 0.8285, 0.171, 0.5998], ["C", 0.1646, 0.6681, 0.586], ["C", 0.3312, 0.0005, 0.5863], ["C", 0.1636, 0.166, 0.5859], ["C", 0.3342, 0.5031, 0.5888], ["C", 0.4986, 0.8363, 0.5869], ["C", 0.4941, 0.333, 0.587], ["C", 0.6669, 0.6672, 0.587], ["C", 0.8281, 0.0008, 0.5888], ["C", 0.6649, 0.1678, 0.585], ["C", 0.8322, 0.4985, 0.5852], ["C", 0.9968, 0.8315, 0.587], ["C", 0.9995, 0.3338, 0.5879], ["Si", 0.1665, 0.6671, 0.5449], ["Si", 0.3328, 1.0, 0.5451], ["Si", 0.1664, 0.1665, 0.545], ["Si", 0.3339, 0.5007, 0.5461], ["Si", 0.4997, 0.8337, 0.5454], ["Si", 0.4983, 0.3334, 0.5451], ["Si", 0.6666, 0.6668, 0.5455], ["Si", 0.832, 0.0001, 0.5458], ["Si", 0.6665, 0.1664, 0.5442], ["Si", 0.8334, 0.5001, 0.5444], ["Si", 0.9994, 0.8329, 0.5454], ["Si", 0.9998, 0.333, 0.5455], ["C", 0.1667, 0.5, 0.5317], ["C", 0.3333, 0.8333, 0.5317], ["C", 0.1667, 1.0, 0.5317], ["C", 0.3333, 0.3333, 0.5317], ["C", 0.5, 0.6667, 0.5317], ["C", 0.5, 0.1667, 0.5317], ["C", 0.6667, 0.5, 0.5317], ["C", 0.8333, 0.8333, 0.5317], ["C", 0.6667, 1.0, 0.5317], ["C", 0.8333, 0.3333, 0.5317], ["C", 0.0, 0.6667, 0.5317], ["C", 0.0, 0.1667, 0.5317], ["Si", 0.1667, 0.5, 0.4902], ["Si", 0.3333, 0.8333, 0.4902], ["Si", 0.1667, 1.0, 0.4902], ["Si", 0.3333, 0.3333, 0.4902], ["Si", 0.5, 0.6667, 0.4902], ["Si", 0.5, 0.1667, 0.4902], ["Si", 0.6667, 0.5, 0.4902], ["Si", 0.8333, 0.8333, 0.4902], ["Si", 0.6667, 1.0, 0.4902], ["Si", 0.8333, 0.3333, 0.4902], ["Si", 0.0, 0.6667, 0.4902], ["Si", 0.0, 0.1667, 0.4902], ["C", 0.1667, 0.6667, 0.4764], ["C", 0.3333, 0.0, 0.4764], ["C", 0.1667, 0.1667, 0.4764], ["C", 0.3333, 0.5, 0.4764], ["C", 0.5, 0.8333, 0.4764], ["C", 0.5, 0.3333, 0.4764], ["C", 0.6667, 0.6667, 0.4764], ["C", 0.8333, 0.0, 0.4764], ["C", 0.6667, 0.1667, 0.4764], ["C", 0.8333, 0.5, 0.4764], ["C", 0.0, 0.8333, 0.4764], ["C", 0.0, 0.3333, 0.4764], ["Si", 0.1667, 0.6667, 0.435], ["Si", 0.3333, 0.0, 0.435], ["Si", 0.1667, 0.1667, 0.435], ["Si", 0.3333, 0.5, 0.435], ["Si", 0.5, 0.8333, 0.435], ["Si", 0.5, 0.3333, 0.435], ["Si", 0.6667, 0.6667, 0.435], ["Si", 0.8333, 0.0, 0.435], ["Si", 0.6667, 0.1667, 0.435], ["Si", 0.8333, 0.5, 0.435], ["Si", 0.0, 0.8333, 0.435], ["Si", 0.0, 0.3333, 0.435], ["C", 1.0, 0.5, 0.4214], ["C", 0.1667, 0.8333, 0.4214], ["C", 0.0, 0.0, 0.4214], ["C", 0.1667, 0.3333, 0.4214], ["C", 0.3333, 0.6667, 0.4214], ["C", 0.3333, 0.1667, 0.4214], ["C", 0.5, 0.5, 0.4214], ["C", 0.6667, 0.8333, 0.4214], ["C", 0.5, 1.0, 0.4214], ["C", 0.6667, 0.3333, 0.4214], ["C", 0.8333, 0.6667, 0.4214], ["C", 0.8333, 0.1667, 0.4214], ["Si", 1.0, 0.5, 0.3799], ["Si", 0.1667, 0.8333, 0.3799], ["Si", 0.0, 0.0, 0.3799], ["Si", 0.1667, 0.3333, 0.3799], ["Si", 0.3333, 0.6667, 0.3799], ["Si", 0.3333, 0.1667, 0.3799], ["Si", 0.5, 0.5, 0.3799], ["Si", 0.6667, 0.8333, 0.3799], ["Si", 0.5, 1.0, 0.3799], ["Si", 0.6667, 0.3333, 0.3799], ["Si", 0.8333, 0.6667, 0.3799], ["Si", 0.8333, 0.1667, 0.3799], ["C", 0.1667, 0.6667, 0.366], ["C", 0.3333, 0.0, 0.366], ["C", 0.1667, 0.1667, 0.366], ["C", 0.3333, 0.5, 0.366], ["C", 0.5, 0.8333, 0.366], ["C", 0.5, 0.3333, 0.366], ["C", 0.6667, 0.6667, 0.366], ["C", 0.8333, 0.0, 0.366], ["C", 0.6667, 0.1667, 0.366], ["C", 0.8333, 0.5, 0.366], ["C", 0.0, 0.8333, 0.366], ["C", 0.0, 0.3333, 0.366], ["H", 0.1667, 0.6667, 0.3426], ["H", 0.3333, 0.0, 0.3426], ["H", 0.1667, 0.1667, 0.3426], ["H", 0.3333, 0.5, 0.3426], ["H", 0.5, 0.8333, 0.3426], ["H", 0.5, 0.3333, 0.3426], ["H", 0.6667, 0.6667, 0.3426], ["H", 0.8333, 0.0, 0.3426], ["H", 0.6667, 0.1667, 0.3426], ["H", 0.8333, 0.5, 0.3426], ["H", 0.0, 0.8333, 0.3426], ["H", 0.0, 0.3333, 0.3426], ["Si", 0.0092, 0.5069, 0.9989], ["Si", 0.1709, 0.8492, 0.9999], ["Si", 0.0048, 0.0073, 0.0007], ["Si", 0.1689, 0.3314, 0.002], ["Si", 0.3436, 0.6715, 0.9996], ["Si", 0.3372, 0.1704, 0.0022], ["Si", 0.4984, 0.5006, 0.9994], ["Si", 0.6713, 0.8501, 0.9963], ["Si", 0.4972, 0.0021, 0.9995], ["Si", 0.6681, 0.3468, 0.9977], ["Si", 0.8422, 0.6775, 0.9992], ["Si", 0.8375, 0.1688, 0.9994], ["C", 0.1739, 0.6762, 0.0112], ["C", 0.3371, 0.0061, 0.0153], ["C", 0.1699, 0.1688, 0.0164], ["C", 0.3347, 0.5019, 0.0139], ["C", 0.5041, 0.8383, 0.0138], ["C", 0.5026, 0.3389, 0.0139], ["C", 0.6675, 0.6731, 0.0098], ["C", 0.8369, 0.0043, 0.0137], ["C", 0.6694, 0.174, 0.0108], ["C", 0.8405, 0.5061, 0.0128], ["C", 0.0028, 0.8406, 0.0147], ["C", 0.0032, 0.3378, 0.0127], ["Si", 0.168, 0.6689, 0.0544], ["Si", 0.3337, 0.0008, 0.0558], ["Si", 0.1669, 0.1665, 0.0564], ["Si", 0.3342, 0.5004, 0.0554], ["Si", 0.5011, 0.8341, 0.0548], ["Si", 0.5006, 0.3344, 0.0553], ["Si", 0.6664, 0.6682, 0.0538], ["Si", 0.8335, 0.0, 0.055], ["Si", 0.6671, 0.1682, 0.054], ["Si", 0.8347, 0.5006, 0.0546], ["Si", 0.0005, 0.8347, 0.0554], ["Si", 0.0, 0.3338, 0.055], ["C", 0.1667, 0.5, 0.0689], ["C", 0.3333, 0.8333, 0.0689], ["C", 0.1667, 1.0, 0.0689], ["C", 0.3333, 0.3333, 0.0689], ["C", 0.5, 0.6667, 0.0689], ["C", 0.5, 0.1667, 0.0689], ["C", 0.6667, 0.5, 0.0689], ["C", 0.8333, 0.8333, 0.0689], ["C", 0.6667, 1.0, 0.0689], ["C", 0.8333, 0.3333, 0.0689], ["C", 0.0, 0.6667, 0.0689], ["C", 0.0, 0.1667, 0.0689], ["Si", 0.1667, 0.5, 0.1104], ["Si", 0.3333, 0.8333, 0.1104], ["Si", 0.1667, 1.0, 0.1104], ["Si", 0.3333, 0.3333, 0.1104], ["Si", 0.5, 0.6667, 0.1104], ["Si", 0.5, 0.1667, 0.1104], ["Si", 0.6667, 0.5, 0.1104], ["Si", 0.8333, 0.8333, 0.1104], ["Si", 0.6667, 1.0, 0.1104], ["Si", 0.8333, 0.3333, 0.1104], ["Si", 0.0, 0.6667, 0.1104], ["Si", 0.0, 0.1667, 0.1104], ["C", 0.1667, 0.6667, 0.1242], ["C", 0.3333, 0.0, 0.1242], ["C", 0.1667, 0.1667, 0.1242], ["C", 0.3333, 0.5, 0.1242], ["C", 0.5, 0.8333, 0.1242], ["C", 0.5, 0.3333, 0.1242], ["C", 0.6667, 0.6667, 0.1242], ["C", 0.8333, 0.0, 0.1242], ["C", 0.6667, 0.1667, 0.1242], ["C", 0.8333, 0.5, 0.1242], ["C", 0.0, 0.8333, 0.1242], ["C", 0.0, 0.3333, 0.1242], ["Si", 0.1667, 0.6667, 0.1656], ["Si", 0.3333, 0.0, 0.1656], ["Si", 0.1667, 0.1667, 0.1656], ["Si", 0.3333, 0.5, 0.1656], ["Si", 0.5, 0.8333, 0.1656], ["Si", 0.5, 0.3333, 0.1656], ["Si", 0.6667, 0.6667, 0.1656], ["Si", 0.8333, 0.0, 0.1656], ["Si", 0.6667, 0.1667, 0.1656], ["Si", 0.8333, 0.5, 0.1656], ["Si", 0.0, 0.8333, 0.1656], ["Si", 0.0, 0.3333, 0.1656], ["C", 1.0, 0.5, 0.1792], ["C", 0.1667, 0.8333, 0.1792], ["C", 0.0, 0.0, 0.1792], ["C", 0.1667, 0.3333, 0.1792], ["C", 0.3333, 0.6667, 0.1792], ["C", 0.3333, 0.1667, 0.1792], ["C", 0.5, 0.5, 0.1792], ["C", 0.6667, 0.8333, 0.1792], ["C", 0.5, 1.0, 0.1792], ["C", 0.6667, 0.3333, 0.1792], ["C", 0.8333, 0.6667, 0.1792], ["C", 0.8333, 0.1667, 0.1792], ["Si", 1.0, 0.5, 0.2207], ["Si", 0.1667, 0.8333, 0.2207], ["Si", 0.0, 0.0, 0.2207], ["Si", 0.1667, 0.3333, 0.2207], ["Si", 0.3333, 0.6667, 0.2207], ["Si", 0.3333, 0.1667, 0.2207], ["Si", 0.5, 0.5, 0.2207], ["Si", 0.6667, 0.8333, 0.2207], ["Si", 0.5, 1.0, 0.2207], ["Si", 0.6667, 0.3333, 0.2207], ["Si", 0.8333, 0.6667, 0.2207], ["Si", 0.8333, 0.1667, 0.2207], ["C", 0.1667, 0.6667, 0.2345], ["C", 0.3333, 0.0, 0.2345], ["C", 0.1667, 0.1667, 0.2345], ["C", 0.3333, 0.5, 0.2345], ["C", 0.5, 0.8333, 0.2345], ["C", 0.5, 0.3333, 0.2345], ["C", 0.6667, 0.6667, 0.2345], ["C", 0.8333, 0.0, 0.2345], ["C", 0.6667, 0.1667, 0.2345], ["C", 0.8333, 0.5, 0.2345], ["C", 0.0, 0.8333, 0.2345], ["C", 0.0, 0.3333, 0.2345], ["H", 0.1667, 0.6667, 0.258], ["H", 0.3333, 0.0, 0.258], ["H", 0.1667, 0.1667, 0.258], ["H", 0.3333, 0.5, 0.258], ["H", 0.5, 0.8333, 0.258], ["H", 0.5, 0.3333, 0.258], ["H", 0.6667, 0.6667, 0.258], ["H", 0.8333, 0.0, 0.258], ["H", 0.6667, 0.1667, 0.258], ["H", 0.8333, 0.5, 0.258], ["H", 0.0, 0.8333, 0.258], ["H", 0.0, 0.3333, 0.258], ["N", 0.5067, 0.2051, 0.8297], ["B", 0.8159, 0.4193, 0.7113], ["O", 0.1746, 0.9023, 0.9656], ["O", 0.5098, 0.3098, 0.6811], ["O", 0.2418, 0.8046, 0.7836], ["N", 0.9512, 0.4838, 0.7281], ["N", 0.4394, 0.6453, 0.8096], ["Al", 0.4715, 0.7911, 0.8385], ["N", 0.8224, 0.4442, 0.6791], ["Al", 0.0962, 0.8203, 0.7704], ["O", 0.6928, 0.3358, 0.7259], ["O", 0.2989, 0.7167, 0.8567], ["O", 0.0437, 0.0884, 0.6819], ["O", 0.6509, 0.0077, 0.7082], ["N", 0.1806, 0.3115, 0.9643], ["B", 0.4917, 0.2642, 0.803], ["O", 0.2692, 0.0309, 0.6874], ["O", 0.45, 0.9246, 0.8154], ["N", 0.0389, 0.0325, 0.9624], ["O", 0.4243, 0.7859, 0.7392], ["B", 0.4718, 0.0062, 0.8875], ["N", 0.6209, 0.1077, 0.8768], ["O", 0.2956, 0.5098, 0.9207], ["Al", 0.8335, 0.8123, 0.7594], ["O", 0.403, 0.632, 0.6773], ["O", 0.0393, 0.7405, 0.6887], ["B", 0.1983, 0.566, 0.8579], ["N", 0.6715, 0.8924, 0.9593], ["B", 0.7852, 0.756, 0.6948], ["O", 0.6566, 0.061, 0.7727], ["O", 0.7941, 0.1994, 0.638], ["O", 0.1653, 0.317, 0.6365], ["N", 0.1424, 0.8899, 0.7316], ["B", 0.7656, 0.9018, 0.84], ["O", 0.9853, 0.8959, 0.7823], ["Al", 0.2005, 0.7993, 0.8833], ["O", 0.6803, 0.6085, 0.6841], ["B", 0.314, 0.6597, 0.7377], ["Al", 0.1892, 0.5896, 0.9357], ["N", 0.6702, 0.3934, 0.9614], ["Al", 0.111, 0.2673, 0.85], ["O", 0.6554, 0.3161, 0.6334], ["O", 0.3267, 0.6998, 0.6355], ["B", 0.9335, 0.1521, 0.9028], ["B", 0.7274, 0.0122, 0.7607], ["Al", 0.2534, 0.4653, 0.6936], ["O", 0.664, 0.6967, 0.7782], ["B", 0.0645, 0.4691, 0.716], ["B", 0.7269, 0.4747, 0.8983], ["O", 0.8917, 0.4026, 0.7779], ["B", 0.0688, 0.1736, 0.95], ["N", 0.2235, 0.4644, 0.8417], ["Al", 0.8619, 0.5353, 0.949], ["N", 0.5106, 0.9165, 0.9064], ["B", 0.266, 0.9907, 0.7159], ["N", 0.3155, 0.1709, 0.963], ["Al", 0.9295, 0.5569, 0.8618], ["O", 0.192, 0.1547, 0.8438], ["B", 0.8522, 0.153, 0.8216], ["N", 0.7852, 0.9489, 0.7445], ["B", 0.0218, 0.7969, 0.7133], ["B", 0.2914, 0.3005, 0.7904], ["O", 0.6034, 0.4549, 0.9147], ["N", 0.7333, 0.4431, 0.8686], ["O", 0.4378, 0.3527, 0.7969], ["O", 0.8701, 0.6872, 0.9644], ["O", 0.05, 0.1881, 0.9213], ["Al", 0.5782, 0.6665, 0.6623], ["O", 0.0037, 0.5107, 0.6354], ["B", 0.3049, 0.5042, 0.8149], ["Al", 0.1955, 0.1999, 0.6597], ["O", 0.636, 0.8083, 0.8518], ["O", 0.5363, 0.2115, 0.779], ["O", 0.3713, 0.8436, 0.6789], ["B", 0.8772, 0.3984, 0.8082], ["B", 0.656, 0.0315, 0.8989], ["O", 0.859, 0.1559, 0.9636], ["Al", 0.0636, 0.0471, 0.8115], ["O", 0.4135, 0.0444, 0.7273], ["N", 0.4512, 0.4538, 0.9582], ["B", 0.9571, 0.8297, 0.8545], ["N", 0.3603, 0.6598, 0.9613], ["Al", 0.3222, 0.0919, 0.8479], ["O", 0.8742, 0.7677, 0.7212], ["Al", 0.5939, 0.1122, 0.8056], ["B", 0.3061, 0.8927, 0.8066], ["B", 0.3657, 0.7295, 0.6638], ["O", 0.8727, 0.8366, 0.6705], ["O", 0.8298, 0.6282, 0.6352], ["O", 0.1949, 0.7285, 0.9174], ["B", 0.5526, 0.6649, 0.7937], ["O", 0.8607, 0.5409, 0.9119], ["B", 0.9681, 0.9746, 0.6644], ["Al", 0.6591, 0.4493, 0.6635], ["O", 0.934, 0.5185, 0.8237], ["Al", 0.5248, 0.2332, 0.7408], ["O", 0.3045, 0.1443, 0.6366], ["O", 0.24, 0.9618, 0.8185], ["O", 0.5295, 0.5086, 0.6378], ["Al", 0.958, 0.6262, 0.66], ["N", 0.0217, 0.7613, 0.865], ["O", 0.1736, 0.8409, 0.6358], ["O", 0.6842, 0.8094, 0.6996], ["Al", 0.467, 0.9241, 0.7131], ["O", 0.0762, 0.5311, 0.873], ["N", 0.9038, 0.9045, 0.8398], ["B", 0.7717, 0.0295, 0.9463], ["O", 0.4147, 0.3017, 0.7293], ["N", 0.513, 0.0476, 0.637], ["O", 0.9933, 0.1852, 0.8175], ["Al", 0.6677, 0.2655, 0.8551], ["Al", 0.9246, 0.3631, 0.6623], ["O", 0.0174, 0.5148, 0.9611], ["O", 0.9675, 0.1994, 0.8748], ["O", 0.2555, 0.4073, 0.7919], ["Al", 0.4885, 0.8559, 0.9439], ["B", 0.9325, 0.5151, 0.759], ["O", 0.3076, 0.3379, 0.6868], ["B", 0.3727, 0.5424, 0.9454], ["O", 0.1976, 0.1616, 0.7849], ["N", 0.7877, 0.2469, 0.8208], ["N", 0.3373, 0.9913, 0.8785], ["B", 0.6451, 0.179, 0.6388], ["O", 0.9446, 0.6454, 0.7655], ["O", 0.4673, 0.9805, 0.965], ["N", 0.2139, 0.5312, 0.7291], ["O", 0.0083, 0.0094, 0.6348], ["B", 0.3131, 0.3053, 0.9603], ["B", 0.175, 0.0298, 0.9612], ["B", 0.5811, 0.4302, 0.944], ["O", 0.7519, 0.0064, 0.8225], ["N", 0.7886, 0.0648, 0.9145], ["B", 0.7107, 0.9266, 0.7163], ["Al", 0.3255, 0.9873, 0.655], ["O", 0.637, 0.8075, 0.6369], ["B", 0.4175, 0.3166, 0.7002], ["N", 0.0653, 0.4052, 0.688]]}, "structure_after_r2scan": {"lattice_angstrom": [[9.228, 5.328, 0.0], [-9.228, 5.328, 0.0], [0.0, 0.0, 45.629]], "sites_fractional": [["Si", 0.9999, 0.4996, 0.5993], ["Si", 0.1658, 0.8323, 0.6005], ["Si", 0.9961, 0.9953, 0.6002], ["Si", 0.1656, 0.328, 0.6014], ["Si", 0.3305, 0.6683, 0.6007], ["Si", 0.3254, 0.1599, 0.6008], ["Si", 0.5031, 0.4992, 0.6023], ["Si", 0.6594, 0.8252, 0.6024], ["Si", 0.4976, 0.0001, 0.6003], ["Si", 0.6627, 0.3317, 0.5968], ["Si", 0.8323, 0.6592, 0.6005], ["Si", 0.8281, 0.1672, 0.5999], ["C", 0.1644, 0.6653, 0.5864], ["C", 0.3313, 0.9982, 0.5864], ["C", 0.1627, 0.1625, 0.5862], ["C", 0.3335, 0.4997, 0.5889], ["C", 0.4982, 0.8327, 0.5873], ["C", 0.4939, 0.33, 0.5872], ["C", 0.6672, 0.6643, 0.5872], ["C", 0.8275, 0.9975, 0.5889], ["C", 0.6644, 0.1648, 0.5851], ["C", 0.8319, 0.4956, 0.5854], ["C", 0.9971, 0.8293, 0.5872], ["C", 0.9989, 0.3309, 0.5877], ["Si", 0.1664, 0.6667, 0.5452], ["Si", 0.3328, 0.9996, 0.5453], ["Si", 0.1662, 0.1659, 0.5453], ["Si", 0.3339, 0.5002, 0.5463], ["Si", 0.4996, 0.8332, 0.5457], ["Si", 0.4981, 0.3328, 0.5454], ["Si", 0.6668, 0.6664, 0.5458], ["Si", 0.8319, 0.9994, 0.546], ["Si", 0.6662, 0.1658, 0.5444], ["Si", 0.8333, 0.4995, 0.5446], ["Si", 0.9995, 0.8325, 0.5456], ["Si", 0.9997, 0.3326, 0.5455], ["C", 0.1667, 0.5, 0.5317], ["C", 0.3333, 0.8333, 0.5317], ["C", 0.1667, 1.0, 0.5317], ["C", 0.3333, 0.3333, 0.5317], ["C", 0.5, 0.6667, 0.5317], ["C", 0.5, 0.1667, 0.5317], ["C", 0.6667, 0.5, 0.5317], ["C", 0.8333, 0.8333, 0.5317], ["C", 0.6667, 1.0, 0.5317], ["C", 0.8333, 0.3333, 0.5317], ["C", 0.0, 0.6667, 0.5317], ["C", 0.0, 0.1667, 0.5317], ["Si", 0.1667, 0.5, 0.4902], ["Si", 0.3333, 0.8333, 0.4902], ["Si", 0.1667, 1.0, 0.4902], ["Si", 0.3333, 0.3333, 0.4902], ["Si", 0.5, 0.6667, 0.4902], ["Si", 0.5, 0.1667, 0.4902], ["Si", 0.6667, 0.5, 0.4902], ["Si", 0.8333, 0.8333, 0.4902], ["Si", 0.6667, 1.0, 0.4902], ["Si", 0.8333, 0.3333, 0.4902], ["Si", 0.0, 0.6667, 0.4902], ["Si", 0.0, 0.1667, 0.4902], ["C", 0.1667, 0.6667, 0.4764], ["C", 0.3333, 0.0, 0.4764], ["C", 0.1667, 0.1667, 0.4764], ["C", 0.3333, 0.5, 0.4764], ["C", 0.5, 0.8333, 0.4764], ["C", 0.5, 0.3333, 0.4764], ["C", 0.6667, 0.6667, 0.4764], ["C", 0.8333, 0.0, 0.4764], ["C", 0.6667, 0.1667, 0.4764], ["C", 0.8333, 0.5, 0.4764], ["C", 0.0, 0.8333, 0.4764], ["C", 0.0, 0.3333, 0.4764], ["Si", 0.1667, 0.6667, 0.435], ["Si", 0.3333, 0.0, 0.435], ["Si", 0.1667, 0.1667, 0.435], ["Si", 0.3333, 0.5, 0.435], ["Si", 0.5, 0.8333, 0.435], ["Si", 0.5, 0.3333, 0.435], ["Si", 0.6667, 0.6667, 0.435], ["Si", 0.8333, 0.0, 0.435], ["Si", 0.6667, 0.1667, 0.435], ["Si", 0.8333, 0.5, 0.435], ["Si", 0.0, 0.8333, 0.435], ["Si", 0.0, 0.3333, 0.435], ["C", 1.0, 0.5, 0.4214], ["C", 0.1667, 0.8333, 0.4214], ["C", 0.0, 0.0, 0.4214], ["C", 0.1667, 0.3333, 0.4214], ["C", 0.3333, 0.6667, 0.4214], ["C", 0.3333, 0.1667, 0.4214], ["C", 0.5, 0.5, 0.4214], ["C", 0.6667, 0.8333, 0.4214], ["C", 0.5, 1.0, 0.4214], ["C", 0.6667, 0.3333, 0.4214], ["C", 0.8333, 0.6667, 0.4214], ["C", 0.8333, 0.1667, 0.4214], ["Si", 1.0, 0.5, 0.3799], ["Si", 0.1667, 0.8333, 0.3799], ["Si", 0.0, 0.0, 0.3799], ["Si", 0.1667, 0.3333, 0.3799], ["Si", 0.3333, 0.6667, 0.3799], ["Si", 0.3333, 0.1667, 0.3799], ["Si", 0.5, 0.5, 0.3799], ["Si", 0.6667, 0.8333, 0.3799], ["Si", 0.5, 1.0, 0.3799], ["Si", 0.6667, 0.3333, 0.3799], ["Si", 0.8333, 0.6667, 0.3799], ["Si", 0.8333, 0.1667, 0.3799], ["C", 0.1667, 0.6667, 0.366], ["C", 0.3333, 0.0, 0.366], ["C", 0.1667, 0.1667, 0.366], ["C", 0.3333, 0.5, 0.366], ["C", 0.5, 0.8333, 0.366], ["C", 0.5, 0.3333, 0.366], ["C", 0.6667, 0.6667, 0.366], ["C", 0.8333, 0.0, 0.366], ["C", 0.6667, 0.1667, 0.366], ["C", 0.8333, 0.5, 0.366], ["C", 0.0, 0.8333, 0.366], ["C", 0.0, 0.3333, 0.366], ["H", 0.1667, 0.6667, 0.3426], ["H", 0.3333, 0.0, 0.3426], ["H", 0.1667, 0.1667, 0.3426], ["H", 0.3333, 0.5, 0.3426], ["H", 0.5, 0.8333, 0.3426], ["H", 0.5, 0.3333, 0.3426], ["H", 0.6667, 0.6667, 0.3426], ["H", 0.8333, 0.0, 0.3426], ["H", 0.6667, 0.1667, 0.3426], ["H", 0.8333, 0.5, 0.3426], ["H", 0.0, 0.8333, 0.3426], ["H", 0.0, 0.3333, 0.3426], ["Si", 0.0059, 0.5029, 0.9993], ["Si", 0.1693, 0.8459, 0.9999], ["Si", 0.003, 0.0032, 0.0012], ["Si", 0.1673, 0.3293, 0.0023], ["Si", 0.3407, 0.6673, 0.0], ["Si", 0.3349, 0.1674, 0.002], ["Si", 0.497, 0.497, 0.9994], ["Si", 0.6697, 0.8459, 0.9977], ["Si", 0.4949, 0.9977, 0.9997], ["Si", 0.6668, 0.3433, 0.998], ["Si", 0.8414, 0.6738, 0.9993], ["Si", 0.8382, 0.1647, 0.9996], ["C", 0.1717, 0.673, 0.0113], ["C", 0.3358, 0.0037, 0.0154], ["C", 0.1683, 0.1666, 0.0167], ["C", 0.3341, 0.4993, 0.0143], ["C", 0.5019, 0.8347, 0.0144], ["C", 0.5008, 0.3356, 0.0141], ["C", 0.6669, 0.6699, 0.0101], ["C", 0.8358, 0.0013, 0.0145], ["C", 0.6689, 0.1703, 0.0104], ["C", 0.8385, 0.5028, 0.0132], ["C", 0.0013, 0.8369, 0.015], ["C", 0.0014, 0.3349, 0.0131], ["Si", 0.1676, 0.6685, 0.0543], ["Si", 0.3334, 0.0006, 0.0557], ["Si", 0.1667, 0.1661, 0.0563], ["Si", 0.334, 0.4998, 0.0554], ["Si", 0.5004, 0.8333, 0.055], ["Si", 0.4999, 0.3336, 0.0553], ["Si", 0.6662, 0.6674, 0.0538], ["Si", 0.8335, 0.9996, 0.0553], ["Si", 0.6672, 0.1675, 0.0538], ["Si", 0.8345, 0.5001, 0.0546], ["Si", 0.0002, 0.8342, 0.0554], ["Si", 0.9996, 0.3332, 0.055], ["C", 0.1667, 0.5, 0.0689], ["C", 0.3333, 0.8333, 0.0689], ["C", 0.1667, 1.0, 0.0689], ["C", 0.3333, 0.3333, 0.0689], ["C", 0.5, 0.6667, 0.0689], ["C", 0.5, 0.1667, 0.0689], ["C", 0.6667, 0.5, 0.0689], ["C", 0.8333, 0.8333, 0.0689], ["C", 0.6667, 1.0, 0.0689], ["C", 0.8333, 0.3333, 0.0689], ["C", 0.0, 0.6667, 0.0689], ["C", 0.0, 0.1667, 0.0689], ["Si", 0.1667, 0.5, 0.1104], ["Si", 0.3333, 0.8333, 0.1104], ["Si", 0.1667, 1.0, 0.1104], ["Si", 0.3333, 0.3333, 0.1104], ["Si", 0.5, 0.6667, 0.1104], ["Si", 0.5, 0.1667, 0.1104], ["Si", 0.6667, 0.5, 0.1104], ["Si", 0.8333, 0.8333, 0.1104], ["Si", 0.6667, 1.0, 0.1104], ["Si", 0.8333, 0.3333, 0.1104], ["Si", 0.0, 0.6667, 0.1104], ["Si", 0.0, 0.1667, 0.1104], ["C", 0.1667, 0.6667, 0.1242], ["C", 0.3333, 0.0, 0.1242], ["C", 0.1667, 0.1667, 0.1242], ["C", 0.3333, 0.5, 0.1242], ["C", 0.5, 0.8333, 0.1242], ["C", 0.5, 0.3333, 0.1242], ["C", 0.6667, 0.6667, 0.1242], ["C", 0.8333, 0.0, 0.1242], ["C", 0.6667, 0.1667, 0.1242], ["C", 0.8333, 0.5, 0.1242], ["C", 0.0, 0.8333, 0.1242], ["C", 0.0, 0.3333, 0.1242], ["Si", 0.1667, 0.6667, 0.1656], ["Si", 0.3333, 0.0, 0.1656], ["Si", 0.1667, 0.1667, 0.1656], ["Si", 0.3333, 0.5, 0.1656], ["Si", 0.5, 0.8333, 0.1656], ["Si", 0.5, 0.3333, 0.1656], ["Si", 0.6667, 0.6667, 0.1656], ["Si", 0.8333, 0.0, 0.1656], ["Si", 0.6667, 0.1667, 0.1656], ["Si", 0.8333, 0.5, 0.1656], ["Si", 0.0, 0.8333, 0.1656], ["Si", 0.0, 0.3333, 0.1656], ["C", 1.0, 0.5, 0.1792], ["C", 0.1667, 0.8333, 0.1792], ["C", 0.0, 0.0, 0.1792], ["C", 0.1667, 0.3333, 0.1792], ["C", 0.3333, 0.6667, 0.1792], ["C", 0.3333, 0.1667, 0.1792], ["C", 0.5, 0.5, 0.1792], ["C", 0.6667, 0.8333, 0.1792], ["C", 0.5, 1.0, 0.1792], ["C", 0.6667, 0.3333, 0.1792], ["C", 0.8333, 0.6667, 0.1792], ["C", 0.8333, 0.1667, 0.1792], ["Si", 1.0, 0.5, 0.2207], ["Si", 0.1667, 0.8333, 0.2207], ["Si", 0.0, 0.0, 0.2207], ["Si", 0.1667, 0.3333, 0.2207], ["Si", 0.3333, 0.6667, 0.2207], ["Si", 0.3333, 0.1667, 0.2207], ["Si", 0.5, 0.5, 0.2207], ["Si", 0.6667, 0.8333, 0.2207], ["Si", 0.5, 1.0, 0.2207], ["Si", 0.6667, 0.3333, 0.2207], ["Si", 0.8333, 0.6667, 0.2207], ["Si", 0.8333, 0.1667, 0.2207], ["C", 0.1667, 0.6667, 0.2345], ["C", 0.3333, 0.0, 0.2345], ["C", 0.1667, 0.1667, 0.2345], ["C", 0.3333, 0.5, 0.2345], ["C", 0.5, 0.8333, 0.2345], ["C", 0.5, 0.3333, 0.2345], ["C", 0.6667, 0.6667, 0.2345], ["C", 0.8333, 0.0, 0.2345], ["C", 0.6667, 0.1667, 0.2345], ["C", 0.8333, 0.5, 0.2345], ["C", 0.0, 0.8333, 0.2345], ["C", 0.0, 0.3333, 0.2345], ["H", 0.1667, 0.6667, 0.258], ["H", 0.3333, 0.0, 0.258], ["H", 0.1667, 0.1667, 0.258], ["H", 0.3333, 0.5, 0.258], ["H", 0.5, 0.8333, 0.258], ["H", 0.5, 0.3333, 0.258], ["H", 0.6667, 0.6667, 0.258], ["H", 0.8333, 0.0, 0.258], ["H", 0.6667, 0.1667, 0.258], ["H", 0.8333, 0.5, 0.258], ["H", 0.0, 0.8333, 0.258], ["H", 0.0, 0.3333, 0.258], ["N", 0.4942, 0.1743, 0.8298], ["B", 0.8112, 0.3964, 0.7118], ["O", 0.171, 0.8993, 0.9659], ["O", 0.5039, 0.2907, 0.6813], ["O", 0.2328, 0.7694, 0.7834], ["N", 0.9438, 0.4514, 0.7286], ["N", 0.4248, 0.6115, 0.8094], ["Al", 0.4595, 0.7583, 0.8383], ["N", 0.8185, 0.4258, 0.6795], ["Al", 0.0872, 0.7896, 0.7714], ["O", 0.6857, 0.3179, 0.7261], ["O", 0.2887, 0.6851, 0.8571], ["O", 0.0438, 0.0803, 0.6825], ["O", 0.6487, 0.9897, 0.7087], ["N", 0.1728, 0.3075, 0.9646], ["B", 0.4803, 0.2357, 0.8034], ["O", 0.2635, 0.0133, 0.6887], ["O", 0.4404, 0.8936, 0.8154], ["N", 0.0341, 0.0287, 0.9632], ["O", 0.4214, 0.767, 0.7394], ["B", 0.4618, 0.9743, 0.8869], ["N", 0.6104, 0.0733, 0.8757], ["O", 0.2959, 0.5026, 0.9209], ["Al", 0.8219, 0.7881, 0.7601], ["O", 0.4049, 0.6227, 0.6777], ["O", 0.034, 0.7178, 0.6899], ["B", 0.1872, 0.534, 0.8583], ["N", 0.6683, 0.8887, 0.9611], ["B", 0.7857, 0.7406, 0.6957], ["O", 0.6413, 0.0327, 0.7721], ["O", 0.7941, 0.1922, 0.6377], ["O", 0.1606, 0.31, 0.6365], ["N", 0.1378, 0.8675, 0.7328], ["B", 0.7521, 0.8676, 0.8395], ["O", 0.9731, 0.8627, 0.7828], ["Al", 0.1883, 0.7691, 0.8828], ["O", 0.6814, 0.5942, 0.684], ["B", 0.3086, 0.6421, 0.739], ["Al", 0.1843, 0.5749, 0.9359], ["N", 0.6687, 0.3917, 0.962], ["Al", 0.098, 0.2335, 0.8498], ["O", 0.655, 0.3104, 0.6337], ["O", 0.3249, 0.6891, 0.636], ["B", 0.9255, 0.1357, 0.9031], ["B", 0.7189, 0.9896, 0.7611], ["Al", 0.2561, 0.4561, 0.6943], ["O", 0.6511, 0.6674, 0.7779], ["B", 0.0628, 0.4494, 0.7162], ["B", 0.7139, 0.4503, 0.8982], ["O", 0.887, 0.3678, 0.7784], ["B", 0.0499, 0.1684, 0.9516], ["N", 0.2118, 0.4316, 0.8422], ["Al", 0.8604, 0.5315, 0.9483], ["N", 0.5014, 0.8901, 0.9074], ["B", 0.2601, 0.9693, 0.717], ["N", 0.3095, 0.1677, 0.9632], ["Al", 0.9177, 0.5239, 0.8623], ["O", 0.1781, 0.1193, 0.8439], ["B", 0.8379, 0.1173, 0.8213], ["N", 0.7793, 0.9272, 0.7452], ["B", 0.0178, 0.7757, 0.7145], ["B", 0.277, 0.2675, 0.7905], ["O", 0.5905, 0.4333, 0.9146], ["N", 0.721, 0.4084, 0.8694], ["O", 0.4234, 0.3219, 0.7976], ["O", 0.8711, 0.682, 0.9648], ["O", 0.0418, 0.1825, 0.9218], ["Al", 0.5827, 0.6605, 0.6629], ["O", 0.0021, 0.5026, 0.6357], ["B", 0.2904, 0.4704, 0.8151], ["Al", 0.191, 0.1939, 0.6597], ["O", 0.6232, 0.7774, 0.8521], ["O", 0.5304, 0.1891, 0.7793], ["O", 0.3712, 0.8314, 0.6795], ["B", 0.8676, 0.3632, 0.8086], ["B", 0.646, 0.0046, 0.8992], ["O", 0.8709, 0.1474, 0.9639], ["Al", 0.0502, 0.014, 0.8117], ["O", 0.4083, 0.0244, 0.7283], ["N", 0.4477, 0.4493, 0.9589], ["B", 0.9427, 0.7945, 0.8538], ["N", 0.3566, 0.6521, 0.9619], ["Al", 0.3092, 0.0575, 0.8476], ["O", 0.869, 0.7457, 0.7223], ["Al", 0.5817, 0.0826, 0.8056], ["B", 0.2972, 0.8596, 0.8062], ["B", 0.3663, 0.7192, 0.6642], ["O", 0.877, 0.8268, 0.6723], ["O", 0.8338, 0.6253, 0.6354], ["O", 0.1727, 0.7044, 0.9179], ["B", 0.5375, 0.6316, 0.7932], ["O", 0.8486, 0.5262, 0.9113], ["B", 0.9678, 0.9651, 0.6654], ["Al", 0.6539, 0.4318, 0.665], ["O", 0.9217, 0.4821, 0.8244], ["Al", 0.5194, 0.2133, 0.7414], ["O", 0.3013, 0.1389, 0.6371], ["O", 0.229, 0.927, 0.8179], ["O", 0.5293, 0.5027, 0.6381], ["Al", 0.9507, 0.6096, 0.6608], ["N", 0.01, 0.729, 0.8645], ["O", 0.1781, 0.8393, 0.636], ["O", 0.6817, 0.7909, 0.7001], ["Al", 0.465, 0.9074, 0.7139], ["O", 0.0662, 0.5012, 0.8738], ["N", 0.8897, 0.8706, 0.8395], ["B", 0.7703, 0.0188, 0.9467], ["O", 0.409, 0.2816, 0.7295], ["N", 0.5127, 0.0429, 0.6376], ["O", 0.9797, 0.1502, 0.8176], ["Al", 0.6561, 0.2325, 0.855], ["Al", 0.9278, 0.3528, 0.6622], ["O", 0.0109, 0.505, 0.9617], ["O", 0.9551, 0.1685, 0.8745], ["O", 0.2387, 0.3724, 0.7922], ["Al", 0.4849, 0.8456, 0.9452], ["B", 0.9269, 0.4812, 0.7597], ["O", 0.3065, 0.3261, 0.6871], ["B", 0.3732, 0.537, 0.9456], ["O", 0.1851, 0.1279, 0.7852], ["N", 0.7755, 0.2124, 0.8212], ["N", 0.327, 0.9596, 0.8783], ["B", 0.6451, 0.173, 0.6391], ["O", 0.9426, 0.6122, 0.7662], ["O", 0.4608, 0.9701, 0.9656], ["N", 0.211, 0.5121, 0.7302], ["O", 0.0031, 0.0008, 0.6355], ["B", 0.3042, 0.3001, 0.9601], ["B", 0.1691, 0.0257, 0.9608], ["B", 0.5746, 0.4184, 0.944], ["O", 0.7384, 0.9699, 0.821], ["N", 0.7805, 0.0498, 0.9154], ["B", 0.7081, 0.9087, 0.7169], ["Al", 0.3253, 0.9824, 0.6558], ["O", 0.6383, 0.8016, 0.6375], ["B", 0.4118, 0.2979, 0.7005], ["N", 0.069, 0.3947, 0.6876]]}, "definitions": "The barrier for holes is the channel's valence edge less the insulator's, and that for electrons is the insulator's conduction edge less the channel's. By our own rule, the glass's valence edge passes over one filled level for every 20 anions, which in oxides usually puts it 0.2 to 0.7 eV under the highest, and with nitrogen can put it further. Its conduction edge passes over up to as many empty levels that are spread over fewer than ten atoms.", "run_times": ["r²SCAN and HSE06 on the channel's crystal (8 atoms): 8 s on 16 vCPUs (Intel Xeon).", "melt, quench and vibrations of the glass with PET-MAD, 6 runs (138 atoms): 3,059 to 3,346 s each on 4 vCPUs (AMD EPYC).", "r²SCAN relaxation of the glass in the DFT code, 6 runs (138 atoms): 122 to 780 s each on 16 vCPUs (AMD EPYC, Intel Xeon).", "levels of the glass in the DFT code, once with HSE06 and twice with dielectric-dependent PBE0, 6 runs (138 atoms): 186 to 564 s each on 16 vCPUs (AMD EPYC, Intel Xeon).", "melt and quench of the insulator on the channel with PET-MAD, 10 runs (305 atoms): 953 to 2,760 s each on 16 vCPUs (AMD EPYC, Intel Xeon).", "r²SCAN relaxation of the stack in the DFT code, 10 runs (401 atoms): 177 to 413 s each on 16 vCPUs (AMD EPYC, Intel Xeon)."]}